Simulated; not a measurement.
{"formula": "Cu3NbTe2S2", "space_group": "Cmm2", "property": "refractive index and optical absorption", "method": {"name": "r²SCAN by independent particles, moved to HSE06's gap, without excitons, local fields, phonons or spin–orbit coupling", "program": "dft", "known_error": "In our tests on 54 crystals with direct gaps over 1.2 eV, it missed the refractive index measured below the gap by 3% on average, while Abbe numbers were about a quarter too high, and absorption near the edge was often only half the measured."}, "notes": ["If p, d or f levels of Te form a band edge, spin–orbit coupling mixes them, which can brighten a weak or forbidden transition, though not one that parity forbids, and can shrink the spread between polarisations.", "The onsets share the error of HSE06's gap. In our tests on nine compounds of Cu with an early transition metal, HSE06 was usually too wide, by 0.3 eV on average, and in two such oxides of Ag it was within 0.25.", "Coordinates of k are in the reciprocal axes of the conventional cell.", "The remaining notes are on the crystal's structure and ground state.", "r²SCAN puts Cu's and Ag's filled d levels too high, so such a compound's gap is typically 0.6 to 1.1 eV too narrow, and can close."], "structure": {"cell": {"a": 7.96, "b": 8.292, "c": 5.693}, "sites": [["Cu", "2a", 0, 0, 0], ["Cu", "4c", 0.25, 0.25, 0.467], ["Nb", "2a", 0, 0, 0.4872], ["Te", "4d", 0.2726, 0, 0.7507], ["S", "4e", 0, 0.2266, 0.2506]], "relaxed_in": "r²SCAN", "starting_structure": "a calculated one, made by putting other elements into a structure from the Materials Project or the Crystallography Open Database and relaxing it with the learned potential PET-OMat"}, "values": {"refractive_index_at_long_wavelengths": 2.85, "electronic_permittivity": 8.11, "refractive_index_at_589_nm": 3.3, "refractive_index_at_589_nm_by_polarisation": {"along a": 3.54, "along b": 3.15, "along c": 3.2}, "birefringence_at_long_wavelengths": 0.223, "birefringence_at_589_nm": 0.393, "abbe_number": null, "onset_of_direct_absorption_at_1_per_μm_eV": 2.39, "onset_above_band_gap_eV": 0.69, "onset_of_direct_absorption_at_10_per_μm_eV": 2.63, "direct_absorption_at_589_nm_per_μm": 0, "efficiency_of_an_ideal_solar_cell_0.5_μm_thick_by_direct_absorption_percent": 10.4}, "ground_state": {"method": "r²SCAN", "program": "dft", "energy_above_hull_meV_per_atom": 15, "magnetic_order": "none"}, "notes_on_the_results": {"notes": ["Every transition is moved up by 0.58 eV, which makes the least direct gap 2.20 eV, as in HSE06. The band gap in HSE06 is 1.70 eV, and without phonons nothing is absorbed between the two.", "The transition across r²SCAN's least direct gap, at the zone-boundary point k = (0, 0, 0.5), is weak: its Kane energy 2|p|²/m is 0.07 eV, as a mean over polarisations (0.00 along a, 0.22 along b and 0.00 along c). The first transition at that point whose mean Kane energy is 1 eV or more lies 1.66 eV higher.", "Some polarisation reaches 1 per μm at 2.35 eV, and at 2.55 eV all of them do, a spread of 0.20 eV. By axis, it is first reached at 2.38 eV along a, 2.35 eV along b and 2.55 eV along c.", "Up to 9 eV, the mean ε₂, smoothed, has peaks of 11 at 3.9 eV and 7.0 at 7.6 eV.", "The mean index rises by 0.6802 from 656 to 486 nm, for an Abbe number of 3.4, which doesn't count, since the crystal absorbs at or near those wavelengths.", "Sunlight (AM1.5G) offers 22.4 mA/cm² above the band gap of 1.70 eV, of which a film 500 nm thick on a mirror, with no reflection at its front, absorbs 8.2 by direct transitions. With only the radiative loss of a perfect absorber with that gap, a film's efficiency would be 10.4%. With so indirect a gap a real film also absorbs with a phonon's help, as silicon does, and could be far more efficient.", "Spin–orbit coupling, which is left out, narrows the band gap by 0.07 eV, but hardly changes the least direct one."]}, "run_times": {"this_property": ["HSE06 single point with band energies (8 atoms, 108 k-points, bands at 8 k-points): 44 s on 16 vCPUs (AMD EPYC).", "r²SCAN single point with independent-particle optics, 2 runs (8 atoms, 96 k-points): 31 s (1 k-point for the optics, 20 empty bands) and 6.9 min (41 empty bands) on 4 vCPUs (AMD EPYC).", "Together these used 42 vCPU-minutes."]}}